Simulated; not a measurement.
{"formula": "Fe2CrO4", "space_group": "P4_1", "property": "effective masses", "method": {"name": "r²SCAN+U without spin–orbit coupling or phonons, as the bare bands' conductivity masses, averaged over each edge's carriers at 300 K", "program": "The DFT code and BoltzTraP2 26.3.1"}, "notes": ["A carrier's mass is the harmonic mean over directions.", "The distance to the next band is the least at one k-point, among the states within 0.1 eV of the edge.", "A density-of-states mass is that of one band with both spins which would hold as many carriers.", "The moments are held in their order, which a real crystal may have lost at 300 K. Another order, even of nearly the same energy, can halve or double a heavy mass.", "Values are capped at 50 mₑ. A heavier mass is only rough, and the interpolation's noise can make it far too light.", "These masses can depend strongly on the U, and with the same U two codes differed by a quarter in one of our tests. Real carriers in such a crystal may hop as small polarons, which are left out.", "The remaining notes are on the crystal's structure and ground state.", "In our tests on oxides, the gap in r²SCAN with a U missed measured ones by 0.5 eV on average, and was about as often too wide as too narrow.", "r²SCAN+U can choose the wrong magnetic order, or give one to a crystal that really has none.", "With a U, an order of the d orbitals can distort a crystal far more than it really does."], "caution": "Some of these results are doubtful; see the notes after them.", "values": {"electron_mass_mₑ": 17, "electron_masses_by_direction_mₑ": {"in the ab plane": 16, "along c": 19}, "electron_density_of_states_mass_mₑ": 12, "effective_density_of_conduction_states_at_300_K_per_cm3": 1.1e+21, "conduction_bottom_at": "X", "distance_to_the_next_conduction_band_of_its_spin_eV": 0.0, "distance_to_the_conduction_bottom_of_the_other_spin_eV": 1.05, "hole_mass_mₑ": 32, "hole_masses_by_direction_mₑ": {"in the ab plane": "over 50", "along c": 16}, "hole_density_of_states_mass_mₑ": 19, "effective_density_of_valence_states_at_300_K_per_cm3": 2e+21, "valence_top_at": "X", "distance_to_the_next_valence_band_of_its_spin_eV": 0.0, "distance_to_the_valence_top_of_the_other_spin_eV": 0.7}, "structure": {"cell": {"a": 5.94, "c": 8.389}, "sites": [["Fe", "4a", 0.0019, 0.242, 0], ["Fe", "4a", 0.2544, 0.2585, 0.3772], ["Cr", "4a", 0.247, 0.4999, 0.7529], ["O", "4a", 0.0079, 0.2697, 0.7482], ["O", "4a", 0.0179, 0.7423, 0.7586], ["O", "4a", 0.2563, 0.5196, 0.5143], ["O", "4a", 0.2673, 0.4894, 0.9889]], "relaxed_in": "r²SCAN+U (U = 2.5 eV on Fe and 1 eV on Cr)", "starting_structure": "a calculated one from the Open Quantum Materials Database"}, "ground_state": {"method": "r²SCAN+U", "program": "dft", "energy_above_hull_meV_per_atom": 4, "magnetic_order": "ferrimagnetic"}, "notes_on_the_results": {"notes": ["Holes, whose edge lies at X: 67 mₑ in the ab plane and 15.7 along c, with a harmonic mean of 32.1. Their density-of-states mass, that of one band with both spins which would hold as many carriers as all their valleys do, is 18.8 mₑ. At the edge's own wavevector, the next band of its spin lies 0.07 eV lower. Among the states within 0.1 eV of the edge, that vertical distance falls to zero. The other spin's edge lies about 0.70 eV lower.", "The remaining notes are on the crystal's structure and ground state.", "The crystal's structure is within 0.1 Å of space group P4_122.", "The crystal's relaxation began in space group P4_122 with 28 atoms in the primitive cell, and didn't keep that symmetry."], "on_the_method": {"known_error": "We have no test on magnets or on bands as narrow as its electrons' and holes', whose masses depend strongly on the functional and the U, and whose real carriers often hop as small polarons."}}, "run_times": {"this_property": ["r²SCAN+U single point with band energies, 7 runs (28 atoms, 150 k-points, spin-polarised): from 65 s (bands at 32 k-points) to 2.9 min (bands at 160 k-points) on 16 vCPUs, summing to 14 min.", "BoltzTraP2, band interpolation and Boltzmann transport (28 atoms, 16 bands, 222 irreducible k-points): 8 s on 4 vCPUs (AMD EPYC).", "Together these used 3.7 vCPU-hours."]}}